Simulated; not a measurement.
{"formula": "Nd2Ta2O7Cl2", "space_group": "C2/m", "property": "Bader charges", "method": {"name": "r²SCAN, with Bader's analysis of the density", "program": "our DFT code", "known_error": "In our tests on ten compounds of lanthanides with 4f in the core, our DFT code's charge on the lanthanide was 0.03 to 0.08 e higher than VASP's, and no other element's differed by more."}, "notes": ["Sites are numbered by element in the order of the structure's list, and are given only where an element's atoms differ by 0.05 e or more.", "A Bader charge is not an oxidation state: in a salt it's usually smaller, and in an alloy it also counts how the atoms share the space.", "Our own script averages the atoms' charges, and gives any maximum of the density on a bond between two like atoms of a non-metal or metalloid to those atoms.", "The values leave out spin–orbit coupling.", "The remaining notes are on the crystal's structure and ground state.", "Nd is calculated as trivalent, with its 4f electrons held in the core, so their moment and levels are left out. Its PAW file is pslibrary's, regenerated with an added f projector that was set by agreement with VASP.", "The gap in r²SCAN is usually too narrow, but the 4f levels that are left out, above all Pr's and Tb's, can really lie inside a wide gap, and make the real one narrower still.", "The ground state's values with spin–orbit coupling are our DFT code's without it, plus the changes that VASP finds in r²SCAN, since our DFT code can't add it with our PAW files that hold 4f electrons in the core."], "structure": {"cell": {"a": 15.408, "b": 3.923, "c": 6.912, "beta": 113.61}, "sites": [["Nd", "4i", 0.3085, 0, 0.3358], ["Ta", "4i", 0.0344, 0, 0.2977], ["O", "2a", 0, 0, 0], ["O", "4i", 0.0809, 0, 0.6528], ["O", "4i", 0.1741, 0, 0.4298], ["O", "4i", 0.4553, 0, 0.6638], ["Cl", "4i", 0.3219, 0, 0.9333]], "relaxed_in": "r²SCAN", "starting_structure": "a calculated one from the Materials Project"}, "values": {"mean_charges_e": {"Nd": 2.23, "Ta": 3.03, "O": -1.29, "Cl": -0.75}, "charges_of_unlike_sites_e": {"O1": -1.2, "O2": -1.3, "O3": -1.32, "O4": -1.28}, "mean_basin_volumes_Å3": {"Nd": 16.0, "Ta": 9.3, "O": 13.0, "Cl": 25.0}}, "ground_state": {"method": "r²SCAN", "program": "our DFT code", "energy_above_hull_meV_per_atom": 0, "magnetic_order_without_4f_moments": "none"}, "run_times": {"this_property": ["Our DFT code, r²SCAN single point with Bader charges (13 atoms, 192 k-points): 31 s on 4 vCPUs (AMD EPYC)."]}}